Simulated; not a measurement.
{"formula": "Be2SiO4", "space_group": "R-3", "property": "the elastic constants, and the bulk, shear and Young's moduli", "method": {"name": "small strains, starting from the crystal as relaxed in r²SCAN", "program": "VASP 6.6.1", "run_in": "r²SCAN", "as_run": ["VASP strained the relaxed crystal, in r²SCAN."], "in_general": "The cell is strained slightly along each independent direction, its atoms are relaxed, and the elastic constants are read from the stresses, in the ground state's own method and magnetic order. The moduli are Hill's means for a dense polycrystal at 0 K. They say how a perfect crystal gives at first, and nothing of when it yields or breaks. Our DFT code, VASP or ABINIT gives the forces and stresses, and our own scripts fit the constants to them. Outside our DFT code they also relax the atoms, and they correct VASP's stress for its cutoff."}, "notes": ["VASP strained the relaxed crystal, in r²SCAN."], "structure": {"cell": {"a": 12.476, "c": 8.25}, "sites": [["Be", "18f", 0.0156, 0.21, 0.4155], ["Be", "18f", 0.0174, 0.2117, 0.0845], ["Si", "18f", 0.0158, 0.2115, 0.75], ["O", "18f", 0, 0.667, 0.5834], ["O", "18f", 0.0866, 0.2088, 0.5849], ["O", "18f", 0.0882, 0.2097, 0.2497], ["O", "18f", 0.0876, 0.2098, 0.915]], "relaxed_in": "r²SCAN", "starting_structure": "a measured one from the Crystallography Open Database"}, "values": {"bulk_modulus_in_GPa": 187, "shear_modulus_in_GPa": 103, "Young's_modulus_in_GPa": 261}, "notes_on_the_results": {"notes": ["Elastic constants in GPa (atoms relaxed under strains of about 1%, x along a and y in the plane of a and b): C₁₁ = 329, C₁₂ = 137, C₁₃ = 88.9, C₃₃ = 397, C₄₄ = 91.0, C₁₄ = 0.3, C₁₅ = 0.0.", "A polycrystal, by Hill's mean: bulk modulus 187 GPa, shear modulus 103 GPa, Young's modulus 261 GPa, Poisson's ratio 0.27."]}, "run_times": {"this_calculation": ["The learned potential PET-OMat, finite-difference Hessian to precondition DFT's relaxation, 5 runs (42 atoms): 24 to 29 s each on 4 vCPUs (AMD EPYC), summing to 2.1 min.", "VASP, r²SCAN relaxation in a fixed cell for the elastic constants, 4 runs (42 atoms, 4×4×4 k-mesh): from 9.6 min to 13 min (both of those: 3 steps) on 32 vCPUs, summing to 44 min.", "VASP, r²SCAN relaxation in a fixed cell for the elastic constants (42 atoms, 4×4×4 k-mesh, 2 steps): 6.3 min on 16 vCPUs (AMD EPYC).", "Together these used 25 vCPU-hours."]}}